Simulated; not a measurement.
{"formula": "Mn2InCr3Se8", "space_group": "R-3m", "property": "electric field gradients and quadrupole couplings", "method": {"name": "r²SCAN", "program": "dft", "known_error": "In our tests on 74 crystals, none a known magnet or with a U, 83 quadrupole couplings lay typically 10% from the measured ones, but small ones can be far off, and in four salts with nearly degenerate d orbitals Fe's Mössbauer splittings were mostly 1.6 to 3 times too large."}, "notes": ["The gradients are for atoms at rest. Vzz is the tensor's principal value of largest size. A coupling is the size of eQVzz/h, for the isotope's tabulated quadrupole moment Q (Stone, IAEA, INDC(NDS)-0833, 2021). A site's number counts its element's sites in the structure's order.", "Spin–orbit coupling is left out, which can move the gradients at and beside In. In our tests it moved some heavy elements' by next to nothing, and Bi's in Bi₂Se₃ by over half.", "The gradients are those of the magnetic state, whose order, uneven filling of the orbitals or slight distortion can give a site a gradient or an asymmetry that the structure's symmetry forbids. Where it makes a site's atoms differ, the largest is given. An NQR line leaves out the hyperfine field of that order, which would split it.", "The remaining notes are on the crystal's structure and ground state.", "r²SCAN can choose the wrong magnetic order, or give one to a crystal that really has none."], "caution": "The crystal's structure or ground state is in some doubt; see the notes after the results.", "structure": {"cell": {"a": 7.613, "c": 18.903}, "sites": [["Mn", "6c", 0, 0, 0.3738], ["In", "3a", 0, 0, 0], ["Cr", "9d", 0.5, 0, 0.5], ["Se", "6c", 0, 0, 0.239], ["Se", "18h", 0.1578, 0.8422, 0.0922]], "relaxed_in": "r²SCAN", "starting_structure": "a calculated one, made by putting other elements into a structure from the Materials Project or the Crystallography Open Database and relaxing it with the learned potential PET-OMat"}, "values": {"sites": {"Mn": {"Vzz_1e21_V_per_m2": -0.8, "asymmetry": 0.0, "isotope": "55Mn", "quadrupole_coupling_size_MHz": 6.39, "highest_NQR_line_MHz": 1.92}, "In": {"Vzz_1e21_V_per_m2": -2.24, "asymmetry": 0.0, "Vzz_axis": "along c", "isotope": "115In", "quadrupole_coupling_size_MHz": 41.7, "highest_NQR_line_MHz": 6.95}, "Cr": {"Vzz_1e21_V_per_m2": 1.16, "asymmetry": 0.34, "isotope": "53Cr", "quadrupole_coupling_size_MHz": 4.19, "highest_NQR_line_MHz": 2.14}, "Se1": {"Vzz_1e21_V_per_m2": 2.08, "asymmetry": 0.0}, "Se2": {"Vzz_1e21_V_per_m2": 2.47, "asymmetry": 0.73}}}, "ground_state": {"method": "r²SCAN", "program": "dft", "energy_above_hull_meV_per_atom": 19, "magnetic_order": "ferromagnetic"}, "notes_on_the_results": {"notes": ["By Löwdin's projections, In's p orbital along the axis of Vzz holds 0.56 electrons, and the two across it 0.54 each on average. These counts move charge from anions to cations, so they compare only between sites with like neighbours, and to about 0.03 electron. In our tests an imbalance of under 0.2 electron followed the gradient poorly.", "The remaining notes are on the crystal's structure and ground state.", "The gap depends on the magnetic order: on the k-points of the final runs in r²SCAN, an order with opposed spins at +2.7 meV per Mn or Cr atom has a gap about 0.5 eV wider than the given order's.", "Without a U, the gap in r²SCAN of a compound with moments on an open d shell can be several times too narrow."]}, "run_times": {"this_property": ["r²SCAN single point with electric field gradients (14 atoms, 128 k-points, spin-polarised): 59 s on 4 vCPUs (AMD EPYC).", "r²SCAN single point (14 atoms, 128 k-points, spin-polarised): 65 s on 4 vCPUs (AMD EPYC).", "Together these used 8.3 vCPU-minutes."]}}